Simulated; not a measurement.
{"formula": "SrCu3Ge2", "space_group": "C2/m", "property": "orbital make-up of the electronic states", "method": {"name": "r²SCAN, with Löwdin's projections of the states", "program": "our DFT code", "known_error": "In our tests on 61 crystals, our DFT code and VASP agreed within 0.05 eV on a centre and 1 point on a share nine times in ten, but another choice of orbitals often changes a share by 10 to 60% of itself, and typically moves a centre by 0.1 eV, or by 0.3 for an early metal's d and 0.7 for a metal's p."}, "notes": ["Our DFT code projects the states on free atoms' orbitals, made orthogonal by Löwdin's method, and our own script averages over energy, so counts and shares are approximate.", "A shell's centre is the mean energy of the middle 80% of its filled states, over all its element's atoms, and its marks are the means around their 10% and 90% points. Its count includes its share of the bonds, so a formally empty shell has one too.", "Energies are from the Fermi level, and states are counted down to −12 eV, or −17 for Ge 4s and Ge 4p. A shell may have gaps between its marks, so its centre is a mean and needn't be a level. Weight in a distant band can pull a mark far out, and the centre too.", "Densities of states are of both spins, and are converged to about 5%, except beside narrow peaks and in dips. Those at the Fermi level are averaged over about 0.1 eV, so beside a steep edge they take in its tail.", "The rest of the states lies in shells that aren't named, such as most elements' outer s, or in no orbital, as between the atoms. Most metals' empty p shells aren't projected on, so their neighbours' counts and shares take in part of that weight.", "The empty d shell of Sr is projected on for the shares, and not for the counts.", "The d shell of Sr is wide enough to take in part of the neighbours' states, so its weight at the Fermi level can be too high."], "structure": {"cell": {"a": 15.727, "b": 4.081, "c": 7.242, "beta": 114.13}, "sites": [["Sr", "4i", 0.1513, 0, 0.072], ["Cu", "4i", 0.0307, 0, 0.37], ["Cu", "4i", 0.3117, 0, 0.5465], ["Cu", "4i", 0.4138, 0, 0.3594], ["Ge", "4i", 0.1841, 0, 0.6565], ["Ge", "4i", 0.4773, 0, 0.8053]], "relaxed_in": "r²SCAN", "starting_structure": "a calculated one from the Alexandria database"}, "values": {"filled_shells": {"Cu 3d": {"electrons_per_atom": 9.7, "centre_eV": -3.26, "lower_mark_eV": -4.4, "upper_mark_eV": -2.2}, "Ge 4s": {"electrons_per_atom": 1.6, "centre_eV": -8.73, "lower_mark_eV": -10.5, "upper_mark_eV": -2.9}, "Ge 4p": {"electrons_per_atom": 3.6, "centre_eV": -2.92, "lower_mark_eV": -5.7, "upper_mark_eV": -0.5}}, "states_at_the_fermi_level_per_eV_per_atom": 0.41, "mean_states_per_eV_per_atom_in_ranges_from_the_fermi_level": {"−1.5 to 0 eV": 0.46, "−0.3 to 0 eV": 0.4, "0 to 0.3 eV": 0.39, "0 to 1.5 eV": 0.26}, "shares_at_the_fermi_level_percent": {"Ge 4p": 49, "Cu 3d": 19, "Sr 4d": 17, "Ge 4s": 3, "the rest": 12}, "states_at_the_fermi_level_per_eV_per_atom_of_its_element": {"Sr 4d": 0.42, "Cu 3d": 0.15, "Ge 4s": 0.031, "Ge 4p": 0.6}}, "ground_state": {"method": "r²SCAN", "program": "our DFT code", "energy_above_hull_meV_per_atom": 56, "magnetic_order": "none"}, "notes_on_the_results": {"notes": ["Within 1.5 eV of the Fermi level the density of states, per eV and atom and averaged over about 0.1 eV, is highest (0.63) at the lower end of that range. Within 1.5 eV of the Fermi level it is lowest (0.17) at +0.95 eV."]}, "run_times": {"this_property": ["Our DFT code, r²SCAN single point with density of states, 2 runs (12 atoms, 486 k-points, 2,890-point k-mesh for the density of states): 82 s to 2.3 min each on 16 vCPUs.", "Of these, the runs added for the analysis of the shells (methods run: r²SCAN) used 37 vCPU-minutes.", "Of these, the runs added for the analysis of the Fermi level (methods run: r²SCAN) used 22 vCPU-minutes.", "A calculation may also rest on runs that weren't added for it."]}}